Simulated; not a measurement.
{"formula": "CaHf(BO3)2", "space_group": "R-3", "property": "Seebeck coefficient against doping and temperature", "of": {"carriers": "electrons"}, "method": {"name": "Boltzmann equation at a constant relaxation time, on r²SCAN's bands with spin–orbit coupling", "program": "The DFT code and BoltzTraP2 26.3.1", "known_error": "In our only tests with gaps over 1 eV in r²SCAN, on three oxides and TiCoSb, whose gaps reach 2.2 eV, it fell short of all 14 measured coefficients, typically by a third."}, "notes": ["BoltzTraP2 interpolated the bands from 135 k-points that symmetry leaves distinct, and misses further points near the edges by about 1 meV.", "Each mass is that of one parabolic band with as many electrons and the same conductivity or Seebeck coefficient.", "The values without an axis are for grains of all orientations side by side.", "While one sign of carrier conducts, the coefficient depends on how the relaxation time changes with energy, and not on its length. The second set of values has scattering in proportion to the density of states, which in doped crystals missed measurements by more, nearly always falling short, and sometimes had the wrong sign.", "Doping only moves the Fermi level in the static crystal's bands, which is crude at 10²¹ per cm³. Phonon drag and polarons are left out, and whether the crystal can be so doped or so heated isn't calculated.", "The remaining notes are on the crystal's structure and ground state.", "The gap in r²SCAN is typically 20 to 30% too narrow, by our tests."], "caution": "Some of these results are doubtful; see the notes after them.", "structure": {"cell": {"a": 4.924, "c": 16.055}, "sites": [["Ca", "3a", 0, 0, 0], ["Hf", "3b", 0, 0, 0.5], ["B", "6c", 0, 0, 0.243], ["O", "18f", 0.0381, 0.4064, 0.9102]], "relaxed_in": "r²SCAN", "starting_structure": "a calculated one, made by putting other elements into a structure from the Materials Project or the Crystallography Open Database and relaxing it with the learned potential PET-OMat"}, "values": {"net_doping_per_cm3": [1e+18, 1e+19, 1e+20, 1e+21], "seebeck_coefficient_microvolt_per_K": {"300 K": [-658, -460, -266, -101], "600 K": [-743, -545, -348, -159], "900 K": [-783, -585, -387, -191]}, "seebeck_coefficient_with_scattering_by_density_of_states_microvolt_per_K": {"300 K": [-599, -402, -210, -54], "600 K": [-686, -487, -290, -104], "900 K": [-733, -535, -337, -142]}, "seebeck_coefficient_by_axis_microvolt_per_K": {"a": {"300 K": [-659, -461, -267, -102], "600 K": [-745, -547, -350, -161], "900 K": [-785, -587, -389, -193]}, "c": {"300 K": [-655, -457, -263, -97], "600 K": [-737, -538, -341, -151], "900 K": [-775, -577, -378, -182]}}, "conductivity_over_relaxation_time_1e18_per_ohm_m_s": {"300 K": [0.015, 0.15, 1.5, 14], "600 K": [0.012, 0.12, 1.2, 11], "900 K": [0.0089, 0.089, 0.88, 7.9]}, "conductivity_over_relaxation_time_by_axis_1e18_per_ohm_m_s": {"a": {"300 K": [0.018, 0.18, 1.8, 16], "600 K": [0.014, 0.14, 1.4, 12], "900 K": [0.011, 0.1, 1.0, 9.3]}, "c": {"300 K": [0.011, 0.11, 1.1, 9.1], "600 K": [0.0082, 0.082, 0.81, 7.0], "900 K": [0.0058, 0.058, 0.57, 5.0]}}, "fermi_level_above_the_conduction_band_bottom_eV": {"300 K": [-0.13, -0.07, -0.01, 0.09], "600 K": [-0.33, -0.21, -0.09, 0.05], "900 K": [-0.55, -0.38, -0.19, 0.0]}, "conductivity_mass_in_electron_masses": {"300 K": [1.8, 1.8, 1.8, 2.1], "600 K": [2.3, 2.3, 2.3, 2.6], "900 K": [3.2, 3.2, 3.2, 3.6]}, "seebeck_mass_in_electron_masses": {"300 K": [3.6, 3.6, 3.6, 3.7], "600 K": [3.5, 3.5, 3.5, 3.3], "900 K": [3.1, 3.1, 3.1, 3.0]}, "highest_power_factor_over_relaxation_time_1e10_W_per_m_K2_s": {"300 K": 15, "600 K": 27, "900 K": 29}, "doping_at_that_power_factor_per_cm3": {"300 K": 5e+20, "600 K": 8e+20, "900 K": 1e+21}, "seebeck_coefficient_at_that_power_factor_microvolt_per_K": {"300 K": -147, "600 K": -177, "900 K": -191}, "gap_of_these_bands_eV": 5.69}, "ground_state": {"method": "r²SCAN", "program": "dft", "energy_above_hull_meV_per_atom": 0, "magnetic_order": "none"}, "notes_on_the_results": {"notes": ["The bands have a gap of 5.69 eV, against a gap of 5.71 eV without spin–orbit coupling.", "Within 0.3 eV of their bottom, the conduction bands have minima at the zone-boundary point k = (0, 0.5, 1) (3 valleys) and at the zone-boundary point k = (0, 0, 1.5) (one valley, 0.25 eV higher). Here k is in the reciprocal axes of the conventional cell. Valleys with a barrier of under 15 meV between them count as one.", "The highest power factor is sought among the dopings of 10¹⁷ to 10²¹ per cm³ that give the coefficient the carriers' own sign, and leave the Fermi level within 0.5 eV of the gap. At 900 K it is still rising at one of those limits."]}, "run_times": {"this_property": ["r²SCAN+SOC single point with band energies, 2 runs (10 atoms, 98 k-points): 10 s (bands at 74 k-points) and 10 s (bands at 85 k-points) on 16 vCPUs (AMD EPYC).", "BoltzTraP2, band interpolation and Boltzmann transport (10 atoms, 12 bands, 135 irreducible k-points): 7 s on 4 vCPUs (Intel Xeon).", "BoltzTraP2, band interpolation and search for valleys (10 atoms, 12 bands, 135 irreducible k-points): 3 s on 4 vCPUs (Intel Xeon).", "Together these used 6.0 vCPU-minutes."]}}